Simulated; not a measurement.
{"formula": "Ag2TeS3", "space_group": "Cc", "property": "point defect", "of": {"defect": "N on S's site", "site": ["S", "4a", 0.2308, 0.2287, 0.1007]}, "method": {"name": "HSE06 supercell at one k-point, with the atoms held where r²SCAN left them after a search in PBEsol, and corrected for its size", "program": "VASP 6.6.1, with our DFT code for the band gap and the permittivities, and pydefect 0.10.1 for the correction"}, "notes": ["Only the nearest neighbours are listed, so longer bonds may be left out.", "The remaining notes are on the crystal's structure and ground state.", "r²SCAN puts Cu's and Ag's filled d levels too high, so such a compound's gap is typically 0.6 to 1.1 eV too narrow, and can close."], "caution": "Some of these results are doubtful; see the notes after them.", "structure": {"cell": {"a": 6.832, "b": 11.562, "c": 7.987, "beta": 115.79}, "sites": [["Ag", "4a", 0, 0.0499, 0], ["Ag", "4a", 0.004, 0.2808, 0.455], ["Te", "4a", 0.0149, 0.3954, 0.9857], ["S", "4a", 0.2308, 0.2287, 0.1007], ["S", "4a", 0.2598, 0.4601, 0.6801], ["S", "4a", 0.281, 0.128, 0.6375]], "relaxed_in": "r²SCAN", "starting_structure": "a measured one from the Crystallography Open Database"}, "values": {"host_band_gap_eV": 2.27, "stable_charges": [2, 1, 0, -1], "transition_levels": [{"charges": "+2/+1", "above_valence_band_eV": 0.24, "below_conduction_band_eV": 2.03}, {"charges": "+1/0", "above_valence_band_eV": 0.62, "below_conduction_band_eV": 1.66}, {"charges": "0/-1", "above_valence_band_eV": 0.69, "below_conduction_band_eV": 1.58}]}, "ground_state": {"method": "r²SCAN", "program": "our DFT code", "energy_above_hull_meV_per_atom": 0, "magnetic_order": "none"}, "notes_on_the_results": {"notes": ["Charges from +3 to −1 were calculated, in a supercell of 48 atoms whose images lie 11.4 Å apart. There, at one mean-value k-point, away from Γ, VASP relaxed 18 defect structures with PBEsol, and then, with r²SCAN, the best at each charge that the defect held. A relaxation stops, often at its first step in the second functional, once it is predicted to gain under 4 meV more in the first or 8 meV in the second, and that gain is counted. One that runs out of steps may have up to 50 meV left. The size correction (after Kumagai and Oba) uses a static permittivity of 10.0 to 14.6 by axis. Of three sites it is on the one that is lowest at a charge of −1, by 0.25 and 0.25 eV in PBEsol. Its other charges were started only there, and on another site its levels may differ.", "VASP then ran HSE06 on four of the defect's structures and on the perfect cell, with the atoms held. Those are the states that were stable in r²SCAN or might become so, and the hybrid hasn't tested any other charge. The valence-band top is the perfect cell's highest level, moved by r²SCAN's step from its k-point to the true top, and the gap of 2.3 eV is HSE06's by our DFT code. These values leave out spin–orbit coupling, which narrows the ground state's gap by 0.04 eV.", "As the Fermi level rises through the gap, the defect's charge goes from +2 to +1, then 0, then −1. (+2/+1) lies 0.24 eV above the valence-band top and 2.03 eV below the conduction-band bottom. (+1/0) lies 0.62 eV above the valence-band top and 1.66 eV below the conduction-band bottom. (0/−1) lies 0.69 eV above the valence-band top and 1.58 eV below the conduction-band bottom.", "Counting from the valence-band top, the study from r²SCAN's energies, in the same gap, has (+2/+1) at 0.38 eV; (+1/−1) at 0.56 eV.", "At a charge of −1, it has 1 Te at 1.95 Å and 2 Ag at 2.27 to 2.35 Å, where S had 1 Te at 2.36 Å and 2 Ag at 2.51 to 2.60 Å, and lies 0.3 Å off the site. At a charge of 0, with one unpaired electron and 54% of the atoms' spin on one N, it has 1 S at 1.68 Å, 1 Te at 2.03 Å and 1 Ag at 2.32 Å, where S had 1 Te at 2.36 Å and 2 Ag at 2.51 to 2.60 Å (of which 1 Ag is now 3.96 Å away), and lies 1.5 Å off the site, and one Te atom has moved 1.1 Å off its site. At a charge of +1, it has 1 S at 1.76 Å, 1 Te at 2.06 Å and 1 Ag at 2.33 Å, where S had 1 Te at 2.36 Å and 2 Ag at 2.51 to 2.60 Å (of which 1 Ag is now 4.18 Å away), and lies 1.0 Å off the site, and one S atom has moved 1.0 Å towards the defect's site. At a charge of +2, with one unpaired electron and 53% of the atoms' spin on one N, it has 1 S at 1.66 Å, 1 Te at 2.15 Å and 1 Ag at 2.36 Å, where S had 1 Te at 2.36 Å and 2 Ag at 2.51 to 2.60 Å (of which 1 Ag is now 4.32 Å away), and lies 1.3 Å off the site, and one S atom has moved 0.9 Å towards the defect's site.", "At a charge of +2, HSE06 leaves a force of 0.7 eV/Å, net of any in the perfect cell, on an atom, so that state might gain up to some tenths of an eV by relaxing.", "At a charge of +3 at least one starting structure didn't settle, or rearranged the whole cell, and is left out. That near the valence-band top, and at so high a charge, (+2/+1) may not lie in the gap at all, given the error of the correction for the cell's size.", "The charge 0 is stable by only 0.03 eV, which is within this method's error, so it may not be stable at all."], "on_the_method": {"known_error": "Only two deep acceptors' levels were checked, which were 0.06 and 0.13 eV deeper than measured."}}, "run_times": {"this_property": ["Our DFT code, r²SCAN single point (12 atoms, 36 k-points): 12 s on 4 vCPUs (Intel Xeon).", "Our DFT code, HSE06 single point with band energies (12 atoms, 36 k-points, bands at 3 k-points): 1.9 min on 16 vCPUs (Intel Xeon).", "Our DFT code, r²SCAN single point with band energies (12 atoms, 84 k-points, bands at 4 k-points): 25 s on 4 vCPUs (Intel Xeon).", "Our DFT code, r²SCAN DFPT Γ-point phonons, permittivity and Born charges with their ground state (12 atoms, 63 k-points, further k-points of its own for the field's response): 84 s on 16 vCPUs (AMD EPYC).", "pydefect, finite-size charge corrections, 22 runs: 2 to 3 s each on 4 vCPUs (AMD EPYC), summing to 63 s.", "Its runs, timed or not, include those on the perfect crystal, and the semilocal search for the defect's structures."]}}